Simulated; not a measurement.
{"fragment": "Al(N(CH3)2)", "formula": "AlC2H6N", "covered_by": "Al*, 12 in the cell, or 11.9 a nm²", "face": "RhAl(110)", "about": "Part of a network of reactions for the thermal atomic layer deposition of RhAl on itself. The slab was cut from the crystal at rev-vdW-DF2's lattice (a = 2.990 Å), and is 6.4 Å thick, with its lowest 50% of atoms held and Al and Rh outermost. In rev-vdW-DF2 it had the lowest surface energy of 8 endings of 5 low-index faces that aren't polar, each in its smallest cell, at chemical potentials midway between those of the film's equilibria with its two neighbouring solids. In rev-vdW-DF2's tests of this slab with Cl, CO and an adatom, a finer k-mesh than the energies' moved an energy of adsorption by up to 0.04 eV (2.3%), a wider cell (where the site was the same) by 0.009 eV (0.5%), and more held layers by 0.06 eV (3.7%), where the percentages are of those energies' mean size.", "method": "Plane-wave PAW DFT in our DFT code. rev-vdW-DF2 made the structures and vibrations, from starts that learned potentials proposed, and r²SCAN+rVV10, optB88-vdW and RPBE are single points on those structures. optB88-vdW is close kin to rev-vdW-DF2, so their agreement shows little. RPBE has no dispersion, so it binds large fragments too weakly, to the slab and to each other. A star marks what is adsorbed. Energies are electronic, with no zero-point energy unless they say so. PET-MAD ran with D3 dispersion. The slab is Al32Rh32, with its lowest 32 atoms held, in a cell of 1.01 nm² by 27.5 Å, with a dipole correction. Its k-mesh is 2×2 shifted for structures and 3×3 for energies, which are extrapolated from a Gaussian smearing of 0.2 eV. Each energy had a search for lower electronic states. rev-vdW-DF2's also tested for a magnet, and the other methods have spin only where it found one. In a bond or a structure the slab's atoms are marked (s) and the layer's (l), and z is from the slab's highest atom under the layer alone. Atoms count as bonded within 1.22 times the sum of their covalent radii plus 0.1 Å, and hollows of different stacking aren't told apart. Wavenumbers are with the slab held still, so by the reduced mass the stretch of a bond to one of its atoms is too low, by up to about half where that atom is much the lighter. The layer is held still too, so the stretch of a heavy atom's bond to one of its light atoms can be several times too low. The layer serves as the surface. Its atoms stay near their places in the lowest arrangement found in which all touch the slab, and none of the slab's moves by over about 1.8 Å. Each energy is taken against that layer alone. Whatever the equation names is added to the whole layer. Whether such a layer would form, or last at a process's temperature, isn't tested here.", "the_layer_alone_in_rev-vdW-DF2": {"copies_by_their_bonds": {"Al to 2 Al and 2 Rh": 8, "Al to 2 Al": 4}, "contacts_of_bonding_length_between_copies": {"Al–Al": 20}}, "known_errors": ["Against 9 binding energies of H, O and small molecules on Ru, Rh and Ir, derived from measurements, the mean absolute error was 0.33 eV (29% of the mean size) in rev-vdW-DF2, 0.49 (43%) in r²SCAN+rVV10, 0.33 (29%) in optB88-vdW and 0.29 (25%) in RPBE. In rev-vdW-DF2, all of them were too strong. RPBE's error is mostly that of NH₃ and two alkanes, which it binds too weakly or not at all. In rev-vdW-DF2, 7 differences between them of over 0.2 eV (0.61 on average) were 25% off, and 100% had the right sign. So rev-vdW-DF2 missed our pass mark (0.2 eV and 25%, with differences under 50% off and 85% right in sign). Trends between faces are barely tested. No measured case had a halogen, a precursor or a large ligand, or was on Mo or a compound.", "In all 26 whole reactions that were checked against tabulated enthalpies (of metal halides, carbonyls and RuO₄), all four methods put the way from the gaseous precursor to the film too far uphill, by a mean 1.6 to 1.9 eV a molecule (47% to 57% of the mean size). Their spread doesn't show this error, and how it's shared among the steps is unknown.", "That check is of clean faces. Among spectators only two values were checked, water's binding among O on Ru and CO's barrier to burning among O on Rh (with 0.44 of a layer, against the measured 0.5), and the mean absolute error was 0.18 eV (20% of the mean size) in rev-vdW-DF2, 0.33 (37%) in r²SCAN+rVV10, 0.18 (21%) in optB88-vdW and 0.27 (30%) in RPBE. These are too few for a pass.", "A lower arrangement may exist. A fragment that is no step's reactant has seldom had such a start.", "Of 161 random states and tops on covered faces, a search twice as long from another seed found one lower by over 0.1 eV for 29 (18%), by 1.12 eV at most, and only a higher one for 25. It found one for 1 of the 2 that had none.", "In 14 random cases with no spin in the narrower cells, VASP's r²SCAN+rVV10 gave the saddles' heights over their two ends within 0.008 eV of this program's on average (1.0% of their mean size), and 0.04 eV at worst."], "search": "The learned potential PET-MAD relaxed 112 starts, and then 64 changes to the lowest. Another learned potential relaxed the lowest again, with more starts. DFT relaxed 5 of the proposed structures.", "reaction": "Al(solid) + 2 CH4(g) + NH3(g) → Al(N(CH3)2)* + 2.5 H2(g)", "its_energy_eV": {"covered": {"rev-vdW-DF2": 0.61, "r²SCAN+rVV10": 0.8, "optB88-vdW": 0.5, "RPBE": 1.47, "range": "0.97 eV, 115% of their mean size (0.30 eV without RPBE)", "signs": "agree"}, "clean": {"rev-vdW-DF2": -0.05, "r²SCAN+rVV10": 0.07, "optB88-vdW": -0.2, "RPBE": 0.76}}, "rise_from_the_clean_face_eV": {"rev-vdW-DF2": 0.66, "r²SCAN+rVV10": 0.73, "optB88-vdW": 0.7, "RPBE": 0.71, "range": "0.07 eV, 10% of their mean size (0.07 eV without RPBE)", "signs": "agree"}, "in_rev-vdW-DF2": {"bonded": "Al to 5 Al; N to 1 Al", "bonded_on_the_clean_face": "Al to 2 Al and 2 Rh", "bonds_to_the_slab_Å": {"Al1–Al(l)": [2.67, 2.77, 2.77, 2.8, 2.8], "N6–Al(l)": [2.07]}, "own_bonds_Å": {"Al1–N6": 2.02, "C2–N6": 1.48, "N6–C7": 1.48}, "bader_charge_e": -0.26, "bader_charges_e": {"Al1": 0.61, "C2": 0.3, "N6": -1.48, "C7": 0.3}, "work_function_eV": {"the_layer_alone": 4.58, "with_it": 3.76}, "structure_Å": "Al1 0.00 0.00 3.19; C2 1.75 0.39 5.58; H3 1.26 -0.33 6.26; H4 2.47 -0.16 4.96; H5 2.31 1.12 6.19; N6 0.76 1.07 4.72; C7 -0.22 1.78 5.58; H8 -0.73 1.08 6.26; H9 0.29 2.55 6.19; H10 -0.97 2.28 4.96; Al(l) -0.94 2.29 1.96; Al(l) 0.92 -2.41 2.10; Al(l) 1.54 2.18 3.16; Al(l) 2.48 -0.12 1.96; Al(l) -2.58 0.07 2.10"}, "run_times": ["a search for a fragment's layers with the learned potential PET-MAD (84 atoms): 952 s on 16 vCPUs (AMD EPYC).", "anneals by molecular dynamics, and relaxations with a learned potential, and not DFT (76 atoms): 121 s on one shared H100.", "relaxations with a learned potential, and not DFT, 2 runs (76 to 86 atoms): 1 to 12 s each on one shared H100.", "rev-vdW-DF2 relaxation of a slab in our DFT code, 10 runs (76 to 86 atoms): 30 to 163 s each on 16 vCPUs (AMD EPYC, Intel Xeon).", "rev-vdW-DF2 single point on a slab in our DFT code, with a search for lower electronic states, 4 runs (76 to 86 atoms): 19 to 642 s each on 16 vCPUs (AMD EPYC, Intel Xeon).", "a search for a fragment's poses with the learned potential PET-MAD (86 atoms): 383 s on 16 vCPUs (Intel Xeon).", "r²SCAN+rVV10 single point on a slab in our DFT code, with a search for lower electronic states, 2 runs (76 to 86 atoms): 130 to 290 s each on 16 vCPUs (AMD EPYC, Intel Xeon).", "optB88-vdW single point on a slab in our DFT code, with a search for lower electronic states, 2 runs (76 to 86 atoms): 108 to 207 s each on 16 vCPUs (Intel Xeon).", "RPBE single point on a slab in our DFT code, with a search for lower electronic states, 2 runs (76 to 86 atoms): 31 to 63 s each on 16 vCPUs (AMD EPYC, Intel Xeon).", "rev-vdW-DF2 force constants of an adsorbate by finite differences in our DFT code, 2 runs (86 atoms): 456 to 634 s each on 16 vCPUs (AMD EPYC, Intel Xeon)."]}